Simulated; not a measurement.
{"formula": "Ca4Mg[B4O6(OH)6](CO3)2", "space_group": "C2/m", "property": "Bader charges", "method": {"name": "r²SCAN+rVV10, with Bader's analysis of the density", "program": "our DFT code", "known_error": "In our tests on over 100 crystals, our DFT code's and VASP's mean charges of an element differed by 0.01 e in the median, and by about 0.3 e at most, in perchlorates, where our DFT code's match a calculation with all the electrons."}, "notes": ["Sites are numbered by element in the order of the structure's list, and are given only where an element's atoms differ by 0.05 e or more.", "A Bader charge is not an oxidation state: in a salt it's usually smaller, and in an alloy it also counts how the atoms share the space.", "Our own script averages the atoms' charges, and gives any maximum of the density on a bond between two like atoms of a non-metal or metalloid to those atoms.", "The remaining notes are on the crystal's structure and ground state.", "The gap in r²SCAN+rVV10 is typically 20 to 30% too narrow, by our tests."], "structure": {"cell": {"a": 17.286, "b": 8.53, "c": 4.447, "beta": 101.37}, "sites": [["Ca", "8j", 0.1569, 0.2332, 0.1442], ["Mg", "2a", 0, 0, 0], ["H", "4i", 0.2181, 0, 0.6795], ["H", "8j", 0.0073, 0.3968, 0.2105], ["B", "4h", 0, 0.2288, 0.5], ["B", "4i", 0.099, 0, 0.6141], ["C", "4i", 0.3101, 0, 0.2546], ["O", "4i", 0.1025, 0, 0.303], ["O", "4i", 0.1803, 0, 0.8139], ["O", "4i", 0.3532, 0, 0.0503], ["O", "8j", 0.0455, 0.3271, 0.3255], ["O", "8j", 0.0569, 0.138, 0.7189], ["O", "8j", 0.2128, 0.3679, 0.6491]], "relaxed_in": "r²SCAN+rVV10", "starting_structure": "a measured one from the Crystallography Open Database"}, "values": {"mean_charges_e": {"Ca": 1.65, "Mg": 1.76, "H": 0.56, "B": 2.43, "C": 2.36, "O": -1.45}, "charges_of_unlike_sites_e": {"O1": -1.62, "O2": -1.42, "O3": -1.33, "O4": -1.36, "O5": -1.64, "O6": -1.35}, "mean_basin_volumes_Å3": {"Ca": 11.9, "Mg": 4.5, "H": 2.3, "B": 1.1, "C": 2.9, "O": 13.6}}, "ground_state": {"method": "r²SCAN+rVV10", "program": "our DFT code", "energy_above_hull_meV_per_atom": 32, "magnetic_order": "none"}, "run_times": {"this_property": ["Our DFT code, r²SCAN+rVV10 single point with Bader charges (35 atoms, 135 k-points): 26 s on 16 vCPUs (AMD EPYC)."]}}